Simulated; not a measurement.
{"step": "SiCl3CH3* → CH3* + SiCl3*", "face": "CoSi₂(111)", "about": "Part of a network of reactions for the thermal atomic layer deposition of CoSi2 on itself. The slab was cut from the crystal at rev-vdW-DF2's lattice (a = 5.349 Å), and is 10.7 Å thick, with its lowest 50% of atoms held and Si outermost. In rev-vdW-DF2 it had the lowest surface energy of 18 endings of 9 low-index faces that aren't polar, each in its smallest cell, at chemical potentials midway between those of the film's equilibria with its two neighbouring solids. In rev-vdW-DF2's tests of this slab with Cl, CO and an adatom, a finer k-mesh than the energies' moved an energy of adsorption by up to 0.02 eV (1.6%), a wider cell (where the site was the same) by 0.01 eV (1.2%), and more held layers by 0.09 eV (7.5%), where the percentages are of those energies' mean size.", "method": "Plane-wave PAW DFT in our DFT code. rev-vdW-DF2 made the structures and vibrations, from starts that learned potentials proposed, and r²SCAN+rVV10, optB88-vdW and RPBE are single points on those structures. optB88-vdW is close kin to rev-vdW-DF2, so their agreement shows little, and RPBE has no dispersion, so it binds large fragments too weakly. A star marks what is adsorbed. Each fragment is alone in its cell on a clean face, where a film that grows is crowded and rough. Energies are electronic, with no zero-point energy unless they say so. The slab is Co36Si72, with its lowest 54 atoms held, in a cell of 1.12 nm² by 30 Å, with a dipole correction. Its k-mesh is 2×2 shifted for structures and 3×3 shifted for energies, which are extrapolated from a Gaussian smearing of 0.2 eV. Each energy had a search for lower electronic states. rev-vdW-DF2's also tested for a magnet, and the other methods have spin only where it found one. Wavenumbers are with the slab held still, so by the reduced mass the stretch of a bond to one of its atoms is too low, by up to about half where that atom is much the lighter. Reactants and products are each at their lowest found, and apart, from runs that aren't among those timed here. For a metal complex that any cycle doses, a whole silane, H2, O2, O3 and N2O, that is only among the forms in which it lands from the gas. Free molecules and solids were relaxed in rev-vdW-DF2 too, in cells and meshes of their own, and each method has one cutoff for them and the slab. Atoms count as bonded within 1.22 times the sum of their covalent radii plus 0.1 Å, and hollows of different stacking aren't told apart.", "search": "The learned potential PET-MAD began 36 scans and 80 guesses with the bonds half made, and refined the lowest. Another learned potential climbed from 32 copies of the lowest tops. DFT tried 3 of the lowest paths, and a lower one may exist. Moves between sites and conformers are taken to be faster than the step. One calculator jumped between all these structures, which is the likely cause of any warning on its trajectory's energy.", "known_errors": ["Against 15 barriers of small molecules on Ru, Rh, Ir and NiAl, derived from measurements (three are those of functionals that match molecular beams, one of them RPBE), the mean absolute error was 0.41 eV (46% of the mean size) in rev-vdW-DF2, 0.50 (55%) in r²SCAN+rVV10, 0.35 (39%) in optB88-vdW and 0.16 (18%) in RPBE. On average rev-vdW-DF2 put the 7 from the gas 0.56 eV (77%) too low, the 5 splittings on the surface 0.29 eV (31%) too low and the 3 recombinations 0.28 eV (22%) too high. In rev-vdW-DF2, 29 differences between them of over 0.2 eV (0.87 on average) were 58% off, and 86% had the right sign. So rev-vdW-DF2 missed our pass mark (0.2 eV and 25%, with differences under 50% off and 85% right in sign). RPBE met it. Trends between faces are barely tested. No measured case had a halogen, a precursor or a large ligand, or was on Mo or a silicide.", "A random 162 steps were searched again on PET-MAD alone, about three times as hard and from another seed. In rev-vdW-DF2 its top was over 0.1 eV lower (about 14% of a typical barrier) in 24, and that much higher in 11. Only 10 of the lower ones were converged saddles that lead to the products, and those were at most 0.5 eV lower.", "As a test of the program alone, VASP made r²SCAN+rVV10 single points on the same structures for 1099 steps of smaller fragments without spin. Its barriers differed from our DFT code's by a mean 0.004 eV (0.6% of their mean size), and by at most 0.03."], "outcome": "The top is a saddle that was converged on DFT's forces, with a negative curvature along its mode. DFT relaxations from its two sides gave the structures before and after it. Those could stop at 0.05 eV/Å, so either may be a shelf and no true minimum.", "top_above_the_reactants_eV": {"rev-vdW-DF2": 2.0, "r²SCAN+rVV10": 2.05, "optB88-vdW": 2.02, "RPBE": 1.95, "range": "0.10 eV, 5% of their mean size (0.05 eV without RPBE)"}, "top_above_the_free_molecule_eV": {"rev-vdW-DF2": 1.59, "r²SCAN+rVV10": 1.62, "optB88-vdW": 1.5, "RPBE": 2.16, "range": "0.66 eV, 38% of their mean size (0.12 eV without RPBE)", "signs": "agree"}, "reaction_energy_eV": {"rev-vdW-DF2": -0.58, "r²SCAN+rVV10": -0.75, "optB88-vdW": -0.47, "RPBE": -0.09, "range": "0.66 eV, 140% of their mean size (0.28 eV without RPBE)", "signs": "agree"}, "rates": {"about": "By transition-state theory, at kT/h over the highest in free energy of the top and the two sides, with no tunnelling, diffusion or count of equivalent paths. Where two fragments meet, a constant is per site, and is to be multiplied by both coverages. The adsorbate's atoms vibrate harmonically on a rigid slab, with imaginary modes and those under 50 cm⁻¹ raised to that, which understates the entropy of what is loosely bound.", "°C": [200, 300, 400], "forward": {"rev-vdW-DF2_zero_point_change_to_the_top_eV": -0.06, "rev-vdW-DF2_prefactor_over_the_top_at_300_°C_per_s": "6.2e+12", "log10_rate_constant_per_s": {"rev-vdW-DF2": [-7.9, -4.3, -1.7], "r²SCAN+rVV10": [-8.5, -4.7, -2.1], "optB88-vdW": [-8.2, -4.5, -1.9], "RPBE": [-7.5, -3.9, -1.4], "range": [1.0, 0.8, 0.7], "range_without_RPBE": [0.6, 0.4, 0.4]}}, "backward": {"rev-vdW-DF2_zero_point_change_to_the_top_eV": -0.03, "rev-vdW-DF2_prefactor_over_the_top_at_300_°C_per_s": "3.2e+13", "log10_rate_constant_per_s": {"rev-vdW-DF2": [-13.7, -8.9, -5.5], "r²SCAN+rVV10": [-16.0, -10.8, -7.1], "optB88-vdW": [-12.8, -8.2, -4.9], "RPBE": [-7.9, -4.1, -1.5], "range": [8.1, 6.7, 5.6], "range_without_RPBE": [3.2, 2.6, 2.2]}}, "from_the_gas": {"about": "Of an ideal gas that is trapped at every collision, and then either leaves or takes this step, on 15 sites a nm².", "collisions_per_site_and_s_at_10_Pa": [6600.0, 6000.0, 5500.0], "log10_chance_per_collision": {"rev-vdW-DF2": [-20.3, -17.2, -14.9], "r²SCAN+rVV10": [-20.6, -17.5, -15.2], "optB88-vdW": [-19.3, -16.4, -14.3], "RPBE": [-26.4, -22.2, -19.3], "range": [7.1, 5.8, 5.0], "range_without_RPBE": [1.3, 1.1, 0.9]}}}, "in_rev-vdW-DF2": {"apart": {"SiCl3CH3*": "no bond to the slab", "CH3*": "C to 1 Si", "SiCl3*": "Si to 1 Co"}, "along_the_path": {"before": {"eV_against_the_top_on_the_structures_mesh": -2.0, "parting_C1–Si5_Å": 1.85, "bonded": "no bond to the slab"}, "top": {"eV_against_the_top_on_the_structures_mesh": 0.0, "parting_C1–Si5_Å": 2.74, "bonded": "C to 1 Si"}, "after": {"eV_against_the_top_on_the_structures_mesh": -2.17, "parting_C1–Si5_Å": 4.25, "bonded": "C to 1 Si; Si to 1 Si"}}, "at_the_top": {"bonds_to_the_slab_Å": {"C1–Si(s)": [2.0]}, "own_bonds_Å": {"C1–H2": 1.1, "C1–H3": 1.1, "C1–H4": 1.1, "Si5–Cl6": 2.08, "Si5–Cl7": 2.08, "Si5–Cl8": 2.07}, "bader_charge_e": -0.46, "bader_charges_e": {"C1": -0.59, "H2": 0.05, "H3": 0.03, "H4": 0.04, "Si5": 2.12, "Cl6": -0.71, "Cl7": -0.71, "Cl8": -0.7}, "work_function_eV": {"clean": 5.15, "with_it": 5.16}, "moment_of_the_cell_μB": 0.65, "largest_move_of_a_slab_atom_Å": 0.08, "wavenumbers_cm-1": "108i 8 11 15 37 49 80 138 151 155 202 214 313 396 524 536 798 866 959 1336 1369 2924 3053 3076", "structure_Å": "C1 0.00 0.00 2.01; H2 0.04 0.95 2.56; H3 0.94 -0.57 2.05; H4 -0.91 -0.58 2.20; Si5 0.43 -1.61 4.19; Cl6 -0.57 -3.33 3.59; Cl7 2.46 -2.02 4.15; Cl8 -0.13 -1.14 6.13; Si(s) -0.08 0.29 0.03"}}, "notes": ["SiCl3CH3* is taken as it lands from the gas, with no full bond from its Si to the slab. A form with one may be much lower, and may be the one in which it lands on another face.", "In RPBE the reactant lies above the free molecule at this structure, so that method's rates here mean little.", "The top's structure and vibrations were found without spin. Its single point has spin, which lowers it by 0.02 eV in rev-vdW-DF2."], "doubts": ["Some of these results are doubtful; see the notes after them."], "notes_on_the_results": {"doubts": ["The top has a force of 0.45 eV/Å in the run that gave its energy."]}, "run_times": ["a search for a fragment's poses with the learned potential PET-MAD (116 atoms): 666 s on 16 vCPUs (AMD EPYC).", "a search for a step's saddles with the learned potential PET-MAD (116 atoms): 5,013 s on 16 vCPUs (AMD EPYC).", "rev-vdW-DF2 search for a saddle and its ends in our DFT code, with the learned potential PET-MAD choosing the steps, 2 runs (116 atoms): 738 to 2,138 s each on 16 vCPUs (AMD EPYC).", "rev-vdW-DF2 relaxation of a slab in our DFT code (108 atoms): 32 s on 16 vCPUs (AMD EPYC).", "rev-vdW-DF2 single point on a slab in our DFT code, with a search for lower electronic states, 3 runs (108 to 116 atoms): 27 to 1,213 s each on 16 vCPUs (AMD EPYC, Intel Xeon).", "r²SCAN+rVV10 single point on a slab in our DFT code, with a search for lower electronic states (108 atoms): 159 s on 16 vCPUs (AMD EPYC).", "optB88-vdW single point on a slab in our DFT code, with a search for lower electronic states (108 atoms): 43 s on 16 vCPUs (AMD EPYC).", "RPBE single point on a slab in our DFT code, with a search for lower electronic states (108 atoms): 38 s on 16 vCPUs (AMD EPYC).", "searches for saddles and their ends with a learned potential, and not DFT (116 atoms): 27 s on one shared H100.", "r²SCAN+rVV10 single point on a slab in our DFT code, with a search for lower electronic states (116 atoms): 363 s on 32 vCPUs (Intel Xeon).", "optB88-vdW single point on a slab in our DFT code, with a search for lower electronic states (116 atoms): 653 s on 32 vCPUs (Intel Xeon).", "RPBE single point on a slab in our DFT code, with a search for lower electronic states (116 atoms): 893 s on 32 vCPUs (Intel Xeon).", "rev-vdW-DF2 force constants of an adsorbate by finite differences in our DFT code, 2 runs (116 atoms): 389 to 673 s each on 16 vCPUs (AMD EPYC, Intel Xeon)."]}